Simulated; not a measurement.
{"formula": "SrCaCu4Ge2", "space_group": "P-6m2", "property": "relaxed structure and formation energy", "method": {"name": "r²SCAN", "program": "dft", "known_error": "On alloys and other crystals with few anions or none in our tests, it missed measured formation enthalpies by 0.05 eV per atom and volumes by 1.5% on average. Its competing phases and elements may have used any of our builds. Put on one zero, their energies agreed within 0.13 meV per atom in nine of ten, but about one magnetic run in fifty ended in another state."}, "notes": ["A learned potential took the relaxation's first steps, and DFT finished it. No distortion of lower symmetry was looked for, except any that an order of spins or orbitals brings, so the crystal may be unstable against one.", "The hull is built from a list of measured and predicted phases of these elements, in the same method. Most of those were relaxed by a learned potential and then loosely by DFT, which in a few left the potential's cell as it was.", "In our tests the cohesive energies of 22 transition metals missed by 0.4 eV per atom on average, and a compound carries its elements' errors in proportion.", "The states at the Fermi level are averaged over about 0.1 eV.", "A label such as Cu1 counts that element's sites, in the structure's order.", "The formation energy is relative to fcc Sr (ferromagnetic in r²SCAN, unlike the real metal; the moments lower that metal by about 8 meV per Sr atom), fcc Ca, fcc Cu and diamond Ge.", "Our list of phases has no other structure of this formula, so none was compared."], "values": {"formation_energy_eV_per_atom": -0.298, "energy_above_hull_meV_per_atom": 76, "cohesive_energy_eV_per_atom": 3.7, "band_gap_eV": 0.0, "states_at_fermi_level_per_eV_per_atom": 0.3, "unenhanced_sommerfeld_coefficient_mJ_per_K2_per_mol_of_atoms": 0.7, "density_g_per_cm3": 5.65, "volume_Å3_per_atom": 19.36, "magnetic_order": "none", "dimensions_of_bonding": 3, "is_polar": false, "nearest_neighbours_Å": {"Cu–Ge": 2.44, "Ca–Cu": 2.87, "Sr–Cu": 3.11}, "neighbours": {"Sr": "8 Cu (2 at 3.11 and 6 at 3.29 Å) and 6 Ge at 3.54 Å", "Ca": "8 Cu (2 at 2.87 and 6 at 3.13 Å) and 6 Ge at 3.49 Å", "Cu1": "3 Ge at 2.47 Å, 3 Cu at 2.57 Å, 1 Sr at 3.11 Å and 3 Ca at 3.13 Å", "Cu2": "3 Ge at 2.44 Å, 3 Cu at 2.57 Å, 1 Ca at 2.87 Å and 3 Sr at 3.29 Å", "Ge": "6 Cu (3 at 2.44 and 3 at 2.47 Å), 3 Ca at 3.49 Å and 3 Sr at 3.54 Å [distorted icosahedron]"}, "lowest_mixture_of_other_formulas": [{"formula": "Cu", "share_of_atoms": 0.375}, {"formula": "CaCuGe", "space_group": "Pnma", "share_of_atoms": 0.25, "formation_energy_eV_per_atom": -0.515, "structure_is_from": "the Materials Project"}, {"formula": "Sr2CuGe3", "space_group": "Fmmm", "share_of_atoms": 0.25, "formation_energy_eV_per_atom": -0.617, "structure_is_from": "Alexandria"}, {"formula": "SrCaGe", "space_group": "Pnma", "share_of_atoms": 0.125, "formation_energy_eV_per_atom": -0.728, "structure_is_from": "the Materials Project"}], "energy_above_that_mixture_meV_per_atom": 76}, "structure": {"cell": {"a": 4.182, "c": 10.226}, "sites": [["Sr", "1a", 0, 0, 0], ["Ca", "1d", "1/3", "2/3", 0.5], ["Cu", "2g", 0, 0, 0.3045], ["Cu", "2h", "1/3", "2/3", 0.2191], ["Ge", "2i", "2/3", "1/3", 0.2537]], "relaxed_in": "r²SCAN", "before_relaxation": {"source": "a calculated one from the Open Quantum Materials Database", "space_group": "P-6m2", "cell": {"a": 4.214, "c": 10.196}, "sites": [["Sr", "1a", 0, 0, 0], ["Ca", "1d", "1/3", "2/3", 0.5], ["Cu", "2g", 0, 0, 0.3074], ["Cu", "2h", "1/3", "2/3", 0.214], ["Ge", "2i", "2/3", "1/3", 0.2565]]}}, "notes_on_the_results": {"notes": ["No lower state came from starting with parallel spins."]}, "run_times": {"relaxation_and_ground_state": ["The learned potential PET-MAD, first guess at the structure, which DFT may not use (8 atoms): 14 s on 4 vCPUs (Intel Xeon).", "r²SCAN single point, 5 runs (8 atoms): from 12 s (324 k-points, light settings) to 26 s (324 k-points, spin-polarised, light settings) on 4 vCPUs, summing to 1.7 min.", "r²SCAN relaxation (8 atoms, 324 k-points, 6 steps): 29 s on 4 vCPUs (AMD EPYC).", "r²SCAN relaxation (8 atoms, 720 k-points, 5 steps): 12 s on 16 vCPUs (AMD EPYC).", "r²SCAN single point with band energies (8 atoms, 400 k-points, bands at 138 k-points): 48 s on 4 vCPUs (Intel Xeon).", "Together these used 16 vCPU-minutes."]}}